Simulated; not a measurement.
{"title": "F₂ breaking the Ge–Ge back bond of (*Ge)₂(*SiH)GeH, on Si₀.₅Ge₀.₅(100)-(2×1), with one H on each dimer atom", "sort": "cleavage of a back bond", "process": "chemical etching, by neutral molecules or atoms in a vacuum, with no ions, light or solvent", "equation": "(*Ge)₂(*SiH)GeH + F₂(g) → (*Ge)(*SiH)GeHF + *GeF", "notation": "A star marks an atom that is bound to the rest of the solid, a dot a dangling bond, and (g) one molecule or atom in the gas.", "surface": "Si₀.₅Ge₀.₅(100)-(2×1), with one H on each dimer atom.", "molecules": ["F₂, fluorine"], "series": [{"series": "A molecule breaks one of a surface atom's bonds (the proton's relay: none; the surface: Si₀.₅Ge₀.₅(100)-(2×1), with one H on each dimer atom; the site: 1; the bond: to *Ge (a back bond); the atom's end groups: H; the atom's bonds to the solid: 3)", "what_changes": "the etchant", "here": "F₂"}, {"series": "A molecule breaks one of a surface atom's bonds (the etchant: F₂; the proton's relay: none; the surface: Si₀.₅Ge₀.₅(100)-(2×1), with one H on each dimer atom; the site: 1; the atom's end groups: H; the atom's bonds to the solid: 3; the kind of bond: one to the solid)", "what_changes": "the bond", "here": "to *Ge (a back bond)"}, {"series": "A molecule breaks one of a surface atom's bonds (the etchant: F₂; the proton's relay: none; the atom's end groups: H; the atom's bonds to the solid: 3; the kind of bond: one to the solid)", "what_changes": "the surface and its site, and where an atom has unlike bonds the one that breaks", "here": "Si₀.₅Ge₀.₅(100)-(2×1), with one H on each dimer atom; site 1; (*Ge)₂(*SiH)GeH; bond to *Ge (a back bond)"}], "method": {"slab": "The slab was cut from the bulk crystal, with 7 atomic layers and an H-capped back. The lowest 2 layers and their H are held. For this record DFT relaxed all but the 32 held atoms of the slab's 80 (Ge₂₈Si₂₈H₂₄), in a periodic cell of 11.07 by 11.07 Å at 90° (1.22 nm²) that is 25 Å high.", "dft": "Plane-wave PAW DFT in our DFT code, with a cutoff of 570 eV (around which the plane waves fade out), a 2×2 mesh of k-points shifted from Γ by 0.5 and 0.5 of a step, Gaussian smearing of 0.01 eV and a dipole correction. Each gas is one molecule in a box, at the same cutoff. Structures were converged on r²SCAN+rVV10's own forces, to 0.03 eV/Å unless a doubt says otherwise, by our optimiser, in which a learned potential only chooses the next point. Each energy is then a single point with a search for lower electronic states, magnetic ones included. The values in HSE06-D3(BJ), rev-vdW-DF2, RPBE and ωB97M-V are such single points on r²SCAN+rVV10's structures, and not those methods' own minima or saddles. RPBE has no dispersion term, so can put a state that dispersion binds, as it does a large adsorbed molecule, far too high. VASP 6.6.1 repeated r²SCAN+rVV10's single points, with its own PAW datasets and a cutoff of 600 eV.", "search": "Paths were searched with the potential PET-MAD (PET-MAD-S 1.6, learned from r²SCAN without spin), with D3(BJ) added. From 2 choices of reacting atoms it relaxed 80 poses with the bonds half made, tried to climb from 16 of them to saddles, and drove the bonds from 26 other starts, and found 0 paths. A path, or another reaction altogether, may exist. Beside those counts, a second search from 40 new starts, with another learned potential, offered DFT no further path. Paths that begin after some other reaction were refused. That was so for 15 of the first search's tries, so another reaction may come first. Products with no other broken bond were also sought from every side of the bond. A further try sought open lines along which to lead the etchant to the bond, but none looked promising in PET-MAD, so DFT followed none.", "zero_point_terms": "They are harmonic, from the vibrations of 13 atoms at and around the reacting bonds, with all the others held."}, "known_errors": ["Where 17 saddles from the same search were set against experiments, mostly for small molecules on silicon and metals, r²SCAN+rVV10's energy from the gas was off by 0.38 eV on average (70% of their mean size), and too low in 16. Against seven measured activation energies of eliminations from silanes, halodisilanes and germanes in the gas, r²SCAN+rVV10 with zero-point terms was off by 0.18 eV on average (8%), and missed our mark on the changes between like reactions (0.28 eV off, or about 100% of their mean size). On those molecules ωB97M-V (7%) and CCSD(T) (5%) met our marks. The highest step of one atom's removal didn't predict the measured activation energies of eight whole etches of Si and SiO₂, and missed our mark. Three of those, all by halogens or their atoms, had a stage for which no path to a stable product was found, and the other five were off by 0.8 eV on average (about 80%).", "In a random 44 steps with a whole barrier, a harder search from another seed moved that by a mean 0.04 eV (3%), and lowered no highest saddle by over 0.05 eV, but in two it found only a barrier 0.3 or 0.5 eV (5 or 48%) higher. Of eight with a partial or stray path, it lowered one by 1.05 eV (75% of those barriers' mean). Of 11 with no barrier, it gave a saddle in one. ", "Energies are electronic ones, extrapolated to no smearing, with no zero-point, thermal or entropy terms and no spin–orbit coupling. They hold for this slab and coverage, and the slab's size wasn't varied for this case."], "doubts": ["In this step both of the molecule's halves form new bonds. A step in which one atom is taken and the rest escapes as a radical wasn't searched, and may be easier.", "The alloy is one random arrangement, with each layer half Ge and every dimer Si–Ge, whereas Ge gathers at a real face."], "reacting_bonds": {"mechanism_searched": "The reacting Ge atom gains F, and the Ge atom from which it parts gains F.", "where_the_product's_search_began": "directly", "bonds_to_form": ["Ge52–F81", "Ge45–F82"], "bonds_to_break": ["F81–F82", "Ge52–Ge45"]}, "outcome": "No path for this step was found, so the barrier is unknown. The search ended thus: “The search with the potential found no path.” The product is the lowest that a separate search with the potential found, relaxed by DFT. That was the first search's, and a lower one was then found. But a freer search for the etchant's first reaction there, which has a record of its own, did find a path on which this bond parts.", "values": [{"quantity": "barrier", "definition": "No path was found.", "eV": null}, {"quantity": "reaction energy", "definition": "The energy of the surface after the step less that of the reactants apart. It's negative where the step releases energy.", "eV": {"r²SCAN+rVV10": -5.56, "HSE06-D3(BJ)": -5.31, "rev-vdW-DF2": -5.34, "RPBE": -4.86, "ωB97M-V": -5.55, "r²SCAN+rVV10 in VASP": -5.55}, "agreement": "The slab's 4 methods with dispersion agree on the sign, and span 0.25 eV, or 4% of r²SCAN+rVV10's value. RPBE, without dispersion, has the same sign as r²SCAN+rVV10.", "zero_point_term_to_add_eV": {"r²SCAN+rVV10": 0.04}}, {"quantity": "reaction energy to the lowest product found", "definition": "The same equation's energy, to the lowest product found, which was built from another form of it by exchanging the places of unlike groups on one or two atoms, and relaxed by DFT. No path to that product was calculated. This case's series take this value. Its route or site: directly. In it Ge45 is bonded to F82, Si53, Si40 and Si37; Ge52 is bonded to H76, F81, Si49 and Ge44; F81 is bonded to Ge52; F82 is bonded to Ge45.", "eV": {"r²SCAN+rVV10": -5.83, "HSE06-D3(BJ)": -5.56, "rev-vdW-DF2": -5.57, "RPBE": -5.04, "ωB97M-V": -5.85, "r²SCAN+rVV10 in VASP": -5.81}, "agreement": "The slab's 4 methods with dispersion agree on the sign, and span 0.29 eV, or 5% of r²SCAN+rVV10's value. RPBE, without dispersion, has the same sign as r²SCAN+rVV10."}], "states": {"about": "All of these are r²SCAN+rVV10's, unless a key names another method. An atom's number is its place in the cell, and a bonded neighbour is any atom within about 1.3 times the sum of the covalent radii, which at a saddle can be a mere contact. Energies count from the surface before the step, with any arriving gas far away. Stiff vibrations are the harmonic ones above 1300 cm⁻¹, of the atoms around the reacting bonds alone. Bader's charges are left out where their basins were doubtful, and on a slab with covalent bonds between like atoms, where their signs can mislead. Löwdin's are on another scale, and are too positive by the electrons that their orbitals miss, as their mean shows. A slab's gap and edges are those of the whole thin slab at its k-points, surface states and underside included, so they aren't the material's own. Those points omit Γ, so they can overstate even the slab's gap, and serve only to compare states. Where a molecule has no bound empty level, its LUMO is a state of its box. The dipole is the whole cell's, and is positive where its positive end is on top.", "in_order": [{"state": "the surface before the step", "is": "a minimum", "lengths_Å": {"Ge52–Ge45": 2.45}, "stiff_vibrations_per_cm": [2055, 2159, 2162], "bonded_neighbours_Å": {"Ge45": "Si53 2.39, Si37 2.40, Si40 2.44, Ge52 2.45", "Ge52": "H76 1.54, Ge44 2.44, Ge45 2.45, Si49 2.45"}, "loewdin_charges_e": {"Ge45": -0.07, "Ge52": 0.08, "mean of all atoms": 0.03}, "gap_eV": {"r²SCAN+rVV10": 1.68, "HSE06-D3(BJ)": 2.07}, "band_edges_from_the_vacuum_eV": {"r²SCAN+rVV10": {"highest_filled": -5.06, "lowest_empty": -3.38}, "HSE06-D3(BJ)": {"highest_filled": -5.27, "lowest_empty": -3.2}}, "dipole_e_Å": 0.01}, {"state": "the arriving gas", "is": "a molecule of F₂", "lengths_Å": {"F81–F82": 1.4}, "bonded_neighbours_Å": {"F81": "F82 1.40", "F82": "F81 1.40"}, "loewdin_charges_e": {"F81": 0.02, "F82": 0.02, "mean of all atoms": 0.02}, "homo_lumo_gap_eV": {"r²SCAN+rVV10": 4.73, "HSE06-D3(BJ)": 7.19}}, {"state": "the surface after the step", "is": "a minimum", "energy_eV": -5.56, "lengths_Å": {"Ge52–F81": 1.76, "Ge45–F82": 1.79, "F81–F82": 2.55, "Ge52–Ge45": 3.86}, "stiff_vibrations_per_cm": [2012, 2155, 2193], "bonded_neighbours_Å": {"Ge45": "F82 1.79, Si40 2.39, Si53 2.40, Si37 2.42", "Ge52": "H76 1.55, F81 1.76, Si49 2.42, Ge44 2.52", "F81": "Ge52 1.76", "F82": "Ge45 1.79"}, "loewdin_charges_e": {"Ge45": 0.45, "Ge52": 0.67, "F81": -0.49, "F82": -0.48, "mean of all atoms": 0.03}, "gap_eV": {"r²SCAN+rVV10": 1.79, "HSE06-D3(BJ)": 2.19}, "band_edges_from_the_vacuum_eV": {"r²SCAN+rVV10": {"highest_filled": -5.46, "lowest_empty": -3.68}, "HSE06-D3(BJ)": {"highest_filled": -5.67, "lowest_empty": -3.48}}, "dipole_e_Å": -0.23}]}, "structures": {"about": "Positions in Å of the reacting groups and the atoms that hold them, with the vacuum along +z. The minima and saddles are r²SCAN+rVV10's. The slab is periodic in its plane, so two bonded atoms may be printed a cell apart.", "the surface before the step": "Si37 8.28 5.54 12.36; Si40 11.10 2.76 12.58; Ge44 6.83 1.44 13.93; Ge45 9.63 4.24 13.85; Si49 6.06 5.08 15.11; Ge52 7.78 3.32 15.16; Si53 10.52 6.05 15.13; H76 8.18 2.98 16.60", "the surface after the step": "Si37 8.24 5.49 12.39; Si40 11.23 2.76 12.44; Ge44 6.76 1.50 14.10; Ge45 9.87 4.27 13.70; Si49 5.77 5.26 15.19; Ge52 6.89 3.24 15.92; Si53 10.53 6.04 15.17; H76 6.00 2.65 17.04; F81 8.31 3.69 16.85; F82 9.18 2.88 14.58"}, "run_times": ["search for the step's paths with the learned potential PET-MAD and D3(BJ), 2 runs (82 atoms): 512 to 5,603 s each on 16 vCPUs (AMD EPYC, Intel Xeon).", "starts for a second search with the learned potential PET-MAD and D3(BJ), 2 runs (82 atoms): 215 to 444 s each on 8 vCPUs (AMD EPYC, Intel Xeon).", "searches for saddles and their ends with a learned potential, and not DFT, 2 runs (82 atoms): 84 to 103 s each on one shared H100.", "search for the lowest product with the learned potential PET-MAD and D3(BJ) (82 atoms): 187 s on 16 vCPUs (AMD EPYC).", "r²SCAN+rVV10 relaxation in our DFT code, with the learned potential PET-MAD choosing the steps, 5 runs (80 to 82 atoms): 38 to 226 s each on 16 vCPUs (AMD EPYC, AMD EPYC 9755, Intel Xeon).", "r²SCAN+rVV10 single point in our DFT code, with a search for lower electronic states, 7 runs (80 to 82 atoms): 77 to 396 s each on 16 vCPUs (AMD EPYC, AMD EPYC 9755, Intel Xeon).", "r²SCAN+rVV10 relaxation of a molecule in our DFT code, with the learned potential PET-MAD choosing the steps (2 atoms): 16 s on 8 vCPUs (AMD EPYC).", "r²SCAN+rVV10 single point of a molecule in our DFT code, with a search for lower electronic states (2 atoms): 18 s on 8 vCPUs (AMD EPYC).", "rev-vdW-DF2 single point of a molecule in our DFT code, with a search for lower electronic states (2 atoms): 8 s on 8 vCPUs (AMD EPYC).", "RPBE single point of a molecule in our DFT code, with a search for lower electronic states (2 atoms): 5 s on 8 vCPUs (AMD EPYC).", "HSE06-D3(BJ) single point of a molecule in our DFT code, with a search for lower electronic states (2 atoms): 14 s on 8 vCPUs (AMD EPYC).", "ωB97M-V single point of a molecule in our DFT code, with a search for lower electronic states (2 atoms): 33 s on 8 vCPUs (AMD EPYC).", "rev-vdW-DF2 single point in our DFT code, with a search for lower electronic states, 4 runs (80 to 82 atoms): 45 to 127 s each on 16 vCPUs (AMD EPYC, AMD EPYC 9755, Intel Xeon, Intel Xeon 6975P-C).", "RPBE single point in our DFT code, with a search for lower electronic states, 4 runs (80 to 82 atoms): 48 to 137 s each on 16 vCPUs (AMD EPYC, AMD EPYC 9755, Intel Xeon).", "HSE06-D3(BJ) single point in our DFT code, with a search for lower electronic states, 2 runs (80 to 82 atoms): 21 to 22 s each on one H200.", "ωB97M-V single point in our DFT code, with a search for lower electronic states, 2 runs (80 to 82 atoms): 58 to 64 s each on one H100.", "ωB97M-V single point in our DFT code, with a search for lower electronic states (82 atoms): 51 s on one H200.", "r²SCAN+rVV10 force constants by finite differences in our DFT code, 4 runs (80 to 82 atoms): 893 to 1,429 s each on 16 vCPUs (AMD EPYC 9755, Intel Xeon 6975P-C).", "r²SCAN+rVV10 force constants by finite differences in our DFT code (2 atoms): 20 s on 8 vCPUs (AMD EPYC).", "r²SCAN+rVV10 search for saddles and their ends in our DFT code, with the learned potential PET-MAD choosing the steps (82 atoms): 1,278 s on 16 vCPUs (Intel Xeon).", "HSE06-D3(BJ) single point in our DFT code, with a search for lower electronic states (82 atoms): 888 s on 16 vCPUs (Intel Xeon).", "ωB97M-V single point in our DFT code, with a search for lower electronic states (82 atoms): 4,334 s on 16 vCPUs (Intel Xeon).", "search for open lines to the bond with the learned potential PET-MAD and D3(BJ) (82 atoms): 381 s on 16 vCPUs (AMD EPYC).", "search for an intact product with the learned potential PET-MAD and D3(BJ) (82 atoms): 262 s on 16 vCPUs (AMD EPYC).", "HSE06-D3(BJ) single point in our DFT code, with a search for lower electronic states (82 atoms): 20 s on one H100."]}